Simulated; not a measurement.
{"formula": "CsNa4Cu3Cl12", "space_group": "Im-3", "property": "a calculation that gave no result", "of": {"calculation": "magnetocrystalline anisotropy", "settings": {"functional": "r2SCAN", "self-consistent": false}}, "method": {"name": "magnetocrystalline anisotropy, for the crystal as relaxed in r²SCAN+rVV10", "program": "dft"}, "notes": ["The remaining notes are on the crystal's structure and ground state.", "Without a U, r²SCAN+rVV10 can turn an insulating oxide or halide with moments into a metal.", "r²SCAN+rVV10 can give a metal moments that are too large, or that the real one lacks, and can choose the wrong order."], "caution": "The crystal's structure or ground state is in some doubt; see the notes after the results.", "structure": {"cell": {"a": 9.805}, "sites": [["Cs", "2a", 0, 0, 0], ["Na", "8c", 0.25, 0.25, 0.25], ["Cu", "6b", 0, 0.5, 0.5], ["Cl", "24g", 0, 0.1601, 0.3367]], "relaxed_in": "r²SCAN+rVV10", "starting_structure": "a calculated one from the Alexandria database"}, "ground_state": {"method": "r²SCAN+rVV10", "program": "dft", "energy_above_hull_meV_per_atom": 51, "magnetic_order": "ferrimagnetic", "kind_of_order_is_decided_in_this_method": false}, "notes_on_the_results": {"notes": ["The anisotropy is not settled, since the spins' response to spin–orbit coupling could not be solved.", "The remaining notes are on the crystal's structure and ground state.", "The magnetic order is undecided, since the lowest states are too close to rank with confidence.", "The ground state's Fermi level lies less than 0.1 eV above a gap of about 0.5 eV, with 2 electrons between them for every 20 atoms, and less than 0.1 eV below a gap of about 0.9 eV, with 1 hole between them for every 20 atoms."]}, "run_times": {"this_calculation": ["r²SCAN single point with force-theorem magnetic anisotropy, stopped by an error (20 atoms, 5×5×5 k-mesh, spin-polarised): 5.9 min on 16 vCPUs (Intel Xeon)."]}}